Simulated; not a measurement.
{"formula": "Ag3Zn4F12", "space_group": "Im-3", "property": "magnetic ordering temperature, exchange couplings and magnons", "method": {"name": "r²SCAN linear response, with a classical Monte Carlo", "program": "The DFT code and UppASD 6.0.2"}, "notes": ["These values belong to the calculated collinear order, which may well not be the real one, and another order would have others.", "The spins are turned slightly, with all the electrons free to relax, and the energy is mapped on E = −Σ J e·e over pairs of unit vectors, so a positive J favours parallel spins.", "The Curie–Weiss temperature is much rougher than an ordering temperature, and can have the wrong sign where couplings compete.", "A coupling's neighbours are the number of such pairs that an atom of its first site has, on average.", "The remaining notes are on the crystal's structure and ground state.", "Without a U, r²SCAN can turn an insulating oxide or halide with moments into a metal.", "r²SCAN can give a metal moments that are too large, or that the real one lacks, and can choose the wrong order."], "caution": "Some of these results are doubtful; see the notes after them.", "values": {"curie_temperature_K": 4.6, "mean_field_temperature_K": 5.2, "curie_weiss_temperature_K": 5.2, "model_keeps_the_order": true, "magnon_bandwidth_meV": 11, "spin_wave_stiffness_meV_Å2": 62, "exchange_stiffness_pJ_per_m": 0.1, "mean_spins_with_what_they_induce_μB": {"Ag": 0.33}, "chief_couplings": [{"pair": "Ag–Ag", "distance_Å": 3.94, "neighbours": 4, "J_meV": 0.02}, {"pair": "Ag–Ag", "distance_Å": 5.57, "neighbours": 8, "J_meV": 0.04}, {"pair": "Ag–Ag", "distance_Å": 6.82, "neighbours": 8, "J_meV": 0.06}, {"pair": "Ag–Ag", "distance_Å": 7.88, "neighbours": 4, "J_meV": 0.11}, {"pair": "Ag–Ag", "distance_Å": 7.88, "neighbours": 2, "J_meV": 0.0}]}, "structure": {"cell": {"a": 7.877}, "sites": [["Ag", "6b", 0, 0.5, 0.5], ["Zn", "8c", 0.25, 0.25, 0.25], ["F", "24g", 0, 0.2091, 0.2969]], "relaxed_in": "r²SCAN", "starting_structure": "a calculated one from the Alexandria database"}, "ground_state": {"method": "r²SCAN", "program": "dft", "energy_above_hull_meV_per_atom": 21, "magnetic_order": "ferromagnetic", "kind_of_order_is_decided_in_this_method": false}, "notes_on_the_results": {"notes": ["No d or f shell in it has a moment of over 0.25 μB, so the model takes the atoms with the largest moments for its spins. Such moments needn't act as rigid spins, so its temperatures may be far off.", "An oxide or a halide without a gap is often a false metal, whose couplings can be far from the real crystal's.", "In this calculation it is a metal. Divalent silver is like divalent copper, for which KCuF₃ came out over four times too warm, and it has hardly been tested here.", "All of one atom's couplings add up to: Ag +1.34 meV. The model fades them out between 12 and 24 Å, and each sum is of the faded ones, though the chief couplings are given whole.", "In the model this order is stable against every small turn, so no spiral, canting or other order lies lower.", "Moments this small change their size as they turn, which the model leaves out, so the temperatures may be wrong by a factor of two or more.", "The magnons are from linear spin-wave theory without anisotropy. The higher magnons would be broadened by the electrons' spin flips. The model holds these small moments at a fixed size, so its magnons may be far off.", "The response is on a k-mesh of 512 points, with a smearing of 0.1 eV.", "A metal's distant couplings converge slowly. In our test on 142 metals of up to 16 atoms, by the force theorem, a k-mesh 1.5 times as fine, with the couplings faded out by 36 Å, changed the mean-field temperature by a median 1%. It changed those stiffnesses and magnon speeds that we would give as values by a median 3%, and one in ten by over 14%, and it reversed the order's stability against small turns in 9 of the metals.", "The remaining notes are on the crystal's structure and ground state.", "The magnetic order is undecided, since the lowest states are too close to rank with confidence."]}, "run_times": {"this_property": ["r²SCAN single point (19 atoms, 4×4×4 k-mesh, spin-polarised, light settings): 9 s on 4 vCPUs (AMD EPYC).", "r²SCAN single point with exchange couplings (19 atoms, 8×8×8 k-mesh, spin-polarised): 6.0 min on 8 vCPUs (Intel Xeon).", "UppASD, classical Heisenberg Monte Carlo temperature scan with the model's ground state and spin waves (3 spins and 1,077 couplings per cell, supercells of some thousands of spins): 87 s on 2 vCPUs (Intel Xeon).", "Together these used 52 vCPU-minutes."]}}